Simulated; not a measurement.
{"formula": "SiC", "space_group": "P6_3mc", "property": "a dopant's or impurity's charge states, levels and formation energy", "of": {"defect": "interstitial Li"}, "series": ["Guests between the atoms in SiC (P6_3mc)", "Li between the atoms in different crystals"], "results": {"r²SCAN": {"method": {"name": "r²SCAN supercell at one k-point, searched from several starting structures in PBEsol, corrected for its size, and set against HSE06's band edges, with the energies of the states that are stable or nearly so from a larger supercell of 184 atoms", "program": "VASP 6.6.1 for the supercells and the alignment of the band edges, and our DFT code for the host's permittivities, gap in HSE06 and competing phases, with our own scripts for the search, the relaxations and the size correction", "known_error": "As it's run here, against 10 measured levels of interstitials (all in Si or Ge), this method was 0.08 eV off on average, or 7% of the gap (18% at worst), where guessing mid-gap is 27% off. Any that it didn't find in the gap (2) count as at its edge. That passed our mark. The tests of the method as it's run here weren't blind: the calculation, and our rules for which values count, were refined after results on those cases had been seen, though nothing was fitted to them. Formation energies were checked only for 8 interstitial 3d metals in Si, and were 0.43 eV (16%) from measured ones on average, and mostly too low.", "formation_energies": "They are VASP's, all lowered by 0.06 eV, which is our DFT code's difference from it on single points at a charge of +1, each with its own elements. That is because VASP's PAW files here are lighter."}, "values": {"host_band_gap_in_HSE06_eV": 3.14, "stable_charges": [1, 0], "transition_levels": [{"charges": "+1/0", "rests_on": "a hydrogen-like model with r²SCAN's band mass", "above_valence_band_eV": 3.09, "below_conduction_band_eV": 0.05, "kind": "shallow donor"}], "formation_energy_with_fermi_level_at_valence_band_top_eV": {"+1": -0.19, "0": 2.9}, "formation_energy_with_fermi_level_in_mid_gap_eV": 1.38, "growth_for_these_energies": {"favours_the_defect": "most", "chemical_potentials_from_elements_at_0_K_eV": {"Li": -0.17}, "in_equilibrium_with": ["solid Li₄C₃ from OQMD", "solid Li₁₃Si₄ from the Materials Project"]}}, "bader_charges": {"method": "Bader's partition of r²SCAN's density in our DFT code, on VASP's structures and spins, in units of e. They are usually much smaller than formal charges.", "by_the_cell's_charge": {"+1": {"guest": 0.81, "nearest_neighbours": [{"element": "Si", "count": 6, "mean_charge": 2.86, "in_the_perfect_crystal": 2.89}, {"element": "C", "count": 4, "mean_charge": -2.89, "in_the_perfect_crystal": -2.89}]}}}, "second_code": {"method": "Our DFT code repeated the stable states in r²SCAN as single points on VASP's structures and spins, with its own PAW files and its own energies of the elements. It then searched each for a lower electronic state, with the spin free and the atoms held. The structures, the band edges, any change in a larger supercell and any hydrogen-like estimate are taken from the first calculation, so those aren't checked.", "formation_energy_from_the_elements_in_mid_gap": {"VASP_eV": 1.27, "dft_eV": 1.21, "difference_as_percent": -4.7}, "search_by_charge": {"+1": "It found no state more than 0.05 eV lower."}}}, "HSE06": {"method": {"name": "HSE06 supercell at one k-point, with the atoms relaxed from where r²SCAN left them after a search in PBEsol, and corrected for its size, with r²SCAN's changes of energy in a larger supercell of 184 atoms", "program": "Our DFT code, after the semilocal runs in VASP 6.6.1, with our own scripts for the search, the relaxations and the size correction", "known_error": "As it's run here, against 9 measured levels of interstitials (all in Si or Ge), this method was 0.13 eV off on average, or 12% of the gap (28% at worst), where guessing mid-gap is 26% off. Any that it didn't find in the gap (2) count as at its edge. That missed our pass mark, since it lacked over a fifth of the levels. It gave no value for 1 more. The tests of the method as it's run here weren't blind: the calculation, and our rules for which values count, were refined after results on those cases had been seen, though nothing was fitted to them."}, "values": {"host_band_gap_eV": 3.14, "stable_charges": [1, 0], "transition_levels": [{"charges": "+1/0", "rests_on": "a hydrogen-like model with r²SCAN's band mass", "above_valence_band_eV": 3.09, "below_conduction_band_eV": 0.05, "kind": "shallow donor"}]}}, "DD-RSH-CAM": {"method": {"name": "DD-RSH-CAM supercell at one k-point, with the atoms relaxed from where r²SCAN left them after a search in PBEsol, and corrected for its size, with r²SCAN's changes of energy in a larger supercell of 184 atoms", "program": "Our DFT code, after the semilocal runs in VASP 6.6.1, with our own scripts for the search, the relaxations and the size correction", "known_error": "As it's run here, against 9 measured levels of interstitials (all in Si or Ge), this method was 0.23 eV off on average, or 20% of the gap (54% at worst), and mostly too high, where guessing mid-gap is 26% off. Any that it didn't find in the gap (2) count as at its edge. That missed our pass mark, since it lacked over a fifth of the levels. It gave no value for 1 more. The tests of the method as it's run here weren't blind: the calculation, and our rules for which values count, were refined after results on those cases had been seen, though nothing was fitted to them."}, "values": {"host_band_gap_eV": 3.34, "stable_charges": [1, 0], "transition_levels": [{"charges": "+1/0", "rests_on": "a hydrogen-like model with r²SCAN's band mass", "above_valence_band_eV": 3.29, "below_conduction_band_eV": 0.05, "kind": "shallow donor"}]}}}, "agreement": "The functionals r²SCAN, HSE06 and DD-RSH-CAM agree that this defect can turn positive (a donor level), and that it is stable at a charge of +1 and 0. A level counts here however deep it is, and needn't dope the crystal. The one level that can be compared is (+1/0): r²SCAN, HSE06 and DD-RSH-CAM make it shallow by the same hydrogen-like model, and differ by 1% of the gap. These results aren't independent: the hybrids start from r²SCAN's structures and spins, or from each other's, and try no other charge, and r²SCAN takes HSE06's band edges.", "formation_energy_from_the_elements_in_mid_gap": {"about": "The guest comes from its element at 0 K, and any atom that it replaces returns to its own, so no compound limits their chemical potentials. The Fermi level is in the middle of HSE06's gap, and each method has its own lowest charge there. The elements have r²SCAN's structures and magnetic orders in each method, but for weak moments and moves worth under 0.05 eV, and any change that r²SCAN found in a larger supercell is added in each. Unless it's noted otherwise, the r²SCAN and rev-vdW-DF2 values are VASP's, shifted by our DFT code's difference from it on single points in r²SCAN. The HSE06 value comes from the same code and supercells as its levels, with no dispersion forces. The rev-vdW-DF2 value comes from single points in VASP on r²SCAN's structures and spins, at each charge within 0.5 eV of the lowest in r²SCAN. HSE06's and rev-vdW-DF2's formation energies haven't been checked against measurements.", "r²SCAN": {"program": "VASP, shifted towards our DFT code", "charge": 1, "energy_eV": 1.21}, "HSE06": {"program": "our DFT code", "charge": 1, "energy_eV": 1.23, "by_charge_with_fermi_level_at_valence_band_top_eV": {"+1": -0.34}}, "rev-vdW-DF2": {"program": "VASP, shifted towards our DFT code", "charge": 1, "energy_eV": 1.31}, "agreement": {"on_the_sign": "they agree", "spread_eV": 0.1, "spread_as_percent_of_the_mean_size": 8}}, "explaining_quantities": {"about": "These are for the first supercell, and the charges that came out stable, except those whose energy is only an estimate. Each functional relaxes from the last one's structure, and stops once it's predicted to gain under 8 meV more (16 in r²SCAN, after its first step), so distances may be a few hundredths of an Å off its own minimum, or still the last one's. One k-point can split bonds that should be equal, by as much as 6% for a soft centre in a narrow gap, and so a splitting of that size doesn't show a real distortion. A guest's move off its site may be false too. Orbitals are Kohn–Sham ones at the supercell's one k-point, which misses the band edges, and count from that functional's own valence-band top with no correction for the cell's charge, so they aren't transition levels. The nearest atoms needn't all be bonded.", "host_band_edges_on_r²SCAN's_structure_with_the_mean_potentials_aligned": {"r²SCAN": {"valence_band_top_eV": 0.0, "conduction_band_bottom_eV": 2.61}, "HSE06": {"valence_band_top_eV": -0.48, "conduction_band_bottom_eV": 2.66}}, "host_static_permittivity_in_r²SCAN_principal_values": [9.8, 9.8, 10.4], "r²SCAN": {"moments_and_shares": "within VASP's atomic spheres", "by_charge": {"+1": {"no_atom_moved_in_this_functional": true, "nearest_atoms_Å": {"C": [1.89, 1.89, 1.89, 1.89], "Si": [2.26, 2.26, 2.26, 2.27, 2.27, 2.27]}, "largest_move_of_a_host_atom_Å": 0.09, "the_cell's_moment_μB": 0, "highest_filled_orbital": {"eV": -0.21, "percent_on_the_guest": 0}, "lowest_empty_orbital": {"eV": 2.93, "percent_on_the_guest": 1}}}}, "HSE06": {"moments_and_shares": "Hirshfeld's and Voronoi's, in our DFT code", "by_charge": {"+1": {"no_atom_moved_in_this_functional": true, "nearest_atoms_Å": {"C": [1.89, 1.89, 1.89, 1.89], "Si": [2.26, 2.26, 2.26, 2.27, 2.27, 2.27]}, "largest_move_of_a_host_atom_Å": 0.09, "the_cell's_moment_μB": 0, "highest_filled_orbital": {"eV": -0.22, "percent_on_the_guest": 0}, "lowest_empty_orbital": {"eV": 3.47, "percent_on_the_guest": 1}}}}, "DD-RSH-CAM": {"moments_and_shares": "Hirshfeld's and Voronoi's, in our DFT code", "by_charge": {"+1": {"no_atom_moved_in_this_functional": true, "nearest_atoms_Å": {"C": [1.89, 1.89, 1.89, 1.89], "Si": [2.26, 2.26, 2.26, 2.27, 2.27, 2.27]}, "largest_move_of_a_host_atom_Å": 0.09, "the_cell's_moment_μB": 0, "highest_filled_orbital": {"eV": -0.23, "percent_on_the_guest": 0}, "lowest_empty_orbital": {"eV": 3.68, "percent_on_the_guest": 1}}}}}, "structure": {"host": {"relaxed_in": "r²SCAN", "relaxed_by": "our DFT code", "cell": {"a": 3.078, "c": 10.077}, "sites": [["Si", "2a", 0, 0, 0], ["Si", "2b", "1/3", "2/3", 0.2501], ["C", "2a", 0, 0, 0.1874], ["C", "2b", "1/3", "2/3", 0.4381]], "starting_structure": "a calculated one from the Alexandria database"}, "defect_in_r²SCAN": {"supercell_vectors_Å": [[0.0, 0.0, 10.077], [9.233, 5.331, 0.0], [0.0, 10.662, 0.0]], "the_16_nearest_atoms_from_the_guest_by_charge_Å": {"+1": [["C", 0.01, 0.0, -1.89], ["C", -1.54, -0.89, 0.63], ["C", 0.0, 1.78, 0.63], ["C", 1.55, -0.89, 0.63], ["Si", -1.59, -0.92, -1.31], ["Si", 0.0, 1.85, -1.31], ["Si", 1.6, -0.92, -1.31], ["Si", -1.6, 0.92, 1.31], ["Si", 0.0, -1.84, 1.31], ["Si", 1.6, 0.92, 1.32], ["C", -3.09, 0.01, -1.89], ["C", -1.54, -2.68, -1.89], ["C", -1.55, 2.68, -1.89], ["C", -3.09, 1.79, 0.63], ["C", 1.55, -2.68, -1.89], ["C", 0.0, -3.57, 0.63]]}}}, "notes": {"on all the methods": ["Charges from +1 to −1 were calculated, in a supercell of 96 atoms whose images lie 10.1 Å apart. There, at one mean-value k-point, away from Γ, VASP relaxed 26 defect structures with PBEsol, and then, with r²SCAN, the best at each charge that the defect held. A relaxation stops, often at its first step in the second functional, once it is predicted to gain under 4 meV more in the first or 8 meV in the second (16 after its first step), and that gain is counted. One that runs out of steps may have up to 50 meV left. The size correction (after Kumagai and Oba) uses a static permittivity of 9.8 to 10.4 by axis. Of the structures in PBEsol, 12 began from random places, at a charge of +1. Where PBEsol left other forms near the best there, the lowest few were relaxed in r²SCAN too. That stage found no clearly lower state that is counted.", "At a charge of +1, it has 4 C at 1.89 Å and 6 Si at 2.26 Å.", "Only its likeliest places and some random ones were calculated, so a lower one may have been missed.", "A guest that takes a host atom's site, and leaves that atom between the others, can count as this defect too, but the search often misses such forms. The values aren't compared with those of the two as separate defects, which may cost less.", "Only the nearest neighbours are listed, so longer bonds may be left out.", "Every value leaves out spin–orbit coupling, which in r²SCAN hardly changes the host's gap.", "The host was relaxed with its symmetry kept. On a coarser k-mesh that both codes took, VASP's gap with the supercell's PAW files differs from our DFT code's in HSE06 by +0.004 eV (+0.1%), and in DD-RSH-CAM by +0.027 eV (+0.8%).", "DD-RSH-CAM's share of exact exchange comes from the electronic permittivity in r²SCAN, and wasn't made self-consistent. Fitted to the screening in the random-phase approximation on r²SCAN's bands, its inverse range is 1.45 Å⁻¹.", "The search can still miss a lower structure. In 91 settled defects of a random sample, twelve further random starting structures at each charge that they held lowered the least energy at some Fermi level by over 0.1 eV in 11, in r²SCAN's first supercell. The median of those falls was 0.4 eV (17% of the gap), and the largest 1.9 eV. Counting unstable charges too, 27 of 424 states fell by over 0.1 eV. This record's values include no such further random structures.", "To scale any error here, 0.1 eV is 3.2% of this crystal's gap in HSE06. The tests and other runs of ours that the methods' notes cite mostly used earlier builds of the programs."], "on r²SCAN": ["Aligned by the mean electrostatic potential, HSE06's valence-band top lies 0.48 eV below r²SCAN's, and its conduction-band bottom 0.05 eV above r²SCAN's, whose gap is 2.61 eV with the supercell's settings. Unless it is said below, a deep level stays put while those edges move, so its depth changes by that edge's shift.", "With r²SCAN, VASP also relaxed the states that are stable or nearly so in a larger supercell, of 184 atoms whose images lie 13.0 Å apart, and corrected them likewise. That changed their energies by −0.02 eV at +1. The results include those changes, while the structures are the first cell's. Any other charge takes the change of the nearest one that was repeated. Counting from the valence-band top, the first cell alone gave (+1/0) shallow, about 0.048 eV from the conduction-band bottom by a hydrogen-like model.", "The level (+1/0) is shallow: no deeper state of its electron was found by a search that began in PBEsol, and a hydrogen-like model with a calculated band mass of 0.35 free-electron masses binds it by roughly 0.048 eV.", "From its element at 0 K, whatever else that would form, it costs 0.17 eV less.", "With the Fermi level less than 0.19 eV above the valence-band top its energy is below zero, so it would form until it had pushed the Fermi level back.", "HSE06 often makes so wide a gap too narrow, by a few tenths of an eV or, in the widest, by over 2 eV, so levels may lie further from one edge or both than is given, and one just inside the true gap may be missed. The edges' error also passes into the formation energies of charged states, and of those with a shallow or localised carrier.", "The chemical potentials rest on energies at 0 K in r²SCAN, by our DFT code, of the elements, the host and any competing phases, each relaxed within its symmetry and searched for lower magnetic states in small cells. Those phases were picked from lists of known and predicted crystals by earlier calculations and learned potentials' estimates, so one may have been missed. Unmeasured cells that seem to be only the host with a little of the guest weren't counted.", "The potentials depend on a compound of which our lists have no measured structure. If it isn't really so stable, the defect would usually cost less."], "on HSE06": ["Our DFT code then relaxed the perfect cell and two of the defect's structures in HSE06, on the same lattice. The perfect cell's atoms hardly moved. The valence-band top and the gap of 3.14 eV are HSE06's by our DFT code for the crystal's own cell, whose atoms were relaxed likewise, but on a k-mesh and with its symmetry kept. That hardly changed the gap.", "At each structure's end our DFT code searched for a lower electronic state, with the net spin free. The atoms were held in that search, so it can miss a state that is lower only once they have moved. For the states that count it found none more than 0.03 eV lower.", "With r²SCAN, VASP also relaxed the states that are stable or nearly so in a larger supercell, of 184 atoms whose images lie 13.0 Å apart, and corrected them likewise. That changed their energies by −0.02 eV at +1. HSE06 wasn't run in that cell, and its energies at those charges are given the same changes. Any other charge takes the change of the nearest one that was repeated.", "As the Fermi level rises through the gap, the defect's charge goes from +1 to 0. (+1/0) is shallow: no deeper state of its electron was found, and a hydrogen-like model with a calculated band mass of 0.35 free-electron masses binds it by roughly 0.048 eV. No negative state was found to be stable in the gap.", "Counting from the valence-band top, the study from r²SCAN's energies, in the same gap, has (+1/0) shallow, about 0.048 eV from the conduction-band bottom by a hydrogen-like model.", "In HSE06 some of the charge is in a band at a charge of 0, so that state is left out.", "The defect's own relaxation in HSE06 gained 0.00 eV at +1.", "These further numbers aren't settled. A state at a charge of 0 isn't counted, since some of the charge is in a band. If it is counted, then by HSE06's own states, at +1 and 0, (+1/0) lies 0.05 eV inside the conduction band. The energy of so spread an electron depends on the cell. At its one k-point, the perfect crystal's lowest empty level lies 0.40 eV above the conduction-band bottom, and the electron gains up to 0.13 eV by exchange with itself.", "A shallow level's depth isn't the hybrid's own, since the model takes the mass and permittivity that the study in r²SCAN used. HSE06 often makes so wide a gap too narrow, by a few tenths of an eV or, in the widest, by over 2 eV, so levels may lie further from one edge or both than is given, and one just inside the true gap may be missed."], "on DD-RSH-CAM": ["Our DFT code then relaxed the perfect cell and two of the defect's structures in DD-RSH-CAM, on the same lattice. The perfect cell's atoms hardly moved. The valence-band top and the gap of 3.34 eV are DD-RSH-CAM's by our DFT code for the crystal's own cell, whose atoms were relaxed likewise, but on a k-mesh and with its symmetry kept. That hardly changed the gap. DD-RSH-CAM's share of exact exchange falls from 100% at short range to 15% at long range, which is the inverse of the crystal's electronic permittivity, and is half way between at 0.3 Å.", "At each structure's end our DFT code searched for a lower electronic state, with the net spin free. The atoms were held in that search, so it can miss a state that is lower only once they have moved. For the states that count it found none more than 0.03 eV lower.", "With r²SCAN, VASP also relaxed the states that are stable or nearly so in a larger supercell, of 184 atoms whose images lie 13.0 Å apart, and corrected them likewise. That changed their energies by −0.02 eV at +1. DD-RSH-CAM wasn't run in that cell, and its energies at those charges are given the same changes. Any other charge takes the change of the nearest one that was repeated.", "As the Fermi level rises through the gap, the defect's charge goes from +1 to 0. (+1/0) is shallow: no deeper state of its electron was found, and a hydrogen-like model with a calculated band mass of 0.35 free-electron masses binds it by roughly 0.048 eV. No negative state was found to be stable in the gap.", "Counting from the valence-band top, the study from r²SCAN's energies, in HSE06's gap of 3.1 eV, has (+1/0) shallow, about 0.048 eV from the conduction-band bottom by a hydrogen-like model.", "In DD-RSH-CAM some of the charge is in a band at a charge of 0, so that state is left out.", "The defect's own relaxation in DD-RSH-CAM gained 0.00 eV at +1.", "These further numbers aren't settled. A state at a charge of 0 isn't counted, since some of the charge is in a band. If it is counted, then by DD-RSH-CAM's own states, at +1 and 0, (+1/0) lies 0.08 eV below the conduction-band bottom. The energy of so spread an electron depends on the cell. At its one k-point, the perfect crystal's lowest empty level lies 0.41 eV above the conduction-band bottom, and the electron gains up to 0.27 eV by exchange with itself.", "A shallow level's depth isn't the hybrid's own, since the model takes the mass and permittivity that the study in r²SCAN used."]}, "run_times": ["HSE06 single point, with a search for lower states, in our DFT code (96 atoms): 147 s on 8 vCPUs (AMD EPYC).", "HSE06 relaxation, with a search for lower states, in our DFT code, 3 runs (96 to 97 atoms): 65 to 408 s each on 8 vCPUs (AMD EPYC).", "HSE06 band edges of the host in our DFT code, 2 runs (8 atoms): 6 to 9 s each on 16 vCPUs (AMD EPYC).", "HSE06 relaxation of the host's own cell in our DFT code (8 atoms): 11 s on 8 vCPUs (AMD EPYC).", "DD-RSH-CAM single point, with a search for lower states, in our DFT code (96 atoms): 237 s on 8 vCPUs (AMD EPYC).", "DD-RSH-CAM relaxation, with a search for lower states, in our DFT code, 3 runs (96 to 97 atoms): 75 to 522 s each on 8 vCPUs (AMD EPYC).", "DD-RSH-CAM band edges of the host in our DFT code, 2 runs (8 atoms): 7 to 9 s each on 16 vCPUs (AMD EPYC).", "DD-RSH-CAM relaxation of the host's own cell in our DFT code (8 atoms): 19 s on 8 vCPUs (AMD EPYC).", "HSE06 single point of a reference in our DFT code (1 atoms): 16 s on 8 vCPUs (Intel Xeon).", "r²SCAN single point, with a search for lower states, in our DFT code, 2 runs (96 to 97 atoms): 39 to 54 s each on 8 vCPUs (AMD EPYC).", "r²SCAN single point of a reference in our DFT code (1 atoms): 3 s on 8 vCPUs (AMD EPYC)."]}